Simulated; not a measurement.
{"formula": "Sr2ZrVO6", "space_group": "P2_1/c", "property": "magnetic ground state among collinear orders", "method": {"name": "r²SCAN+U (U = 1 eV on V)", "program": "dft", "known_error": "On oxides and halides with a U in our tests, it told rightly whether a magnet has a net moment or is an antiferromagnet in 158 of 184, missed measured ordered moments by 0.3 μB on average, and gave an order to 10 of 11 that really have none. Its competing phases and elements may have used any of our builds. Put on one zero, their energies agreed within 0.13 meV per atom in nine of ten, but about one magnetic run in fifty ended in another state."}, "notes": ["The moments are spins alone, and a site's is that within a sphere whose radius is about 0.4 of its atom's shortest bond.", "A U can give moments to a compound with one d electron that really has none, as it does the metal SrVO₃, and VO₂, whose ions really pair."], "caution": "Some of these results are doubtful; see the notes after them.", "values": {"magnetic_order": "ferromagnetic", "kind_of_order_is_decided_in_this_method": true, "net_moment_μB_per_formula_unit": 1.0, "magnetisation_T": 0.092, "site_moments_μB": {"V": 0.79}, "list_of_orders": [{"order": "parallel spins", "energy_meV_per_magnetic_atom": 0}, {"order": "spins opposed in none of the V–V pairs at 5.61 Å and 3/5 at 5.65 Å", "energy_meV_per_magnetic_atom": 2.9}, {"order": "spins opposed in none of the V–V pairs at 5.61 Å and 2/5 at 5.65 Å", "energy_meV_per_magnetic_atom": 3.7}, {"order": "spins opposed in all of the V–V pairs at 5.61 Å and 2/5 at 5.65 Å", "energy_meV_per_magnetic_atom": 4.0}]}, "structure": {"cell": {"a": 5.639, "b": 5.61, "c": 9.804, "beta": 125.07}, "sites": [["Sr", "4e", 0.2483, 0.0119, 0.7497], ["Zr", "2a", 0, 0, 0], ["V", "2d", 0.5, 0, 0.5], ["O", "4e", 0.211, 0.2221, 0.4759], ["O", "4e", 0.2631, 0.7429, 0.4775], ["O", "4e", 0.3015, 0.0043, 0.2564]], "relaxed_in": "r²SCAN+U (U = 1 eV on V)", "starting_structure": "a calculated one from the Alexandria database"}, "ground_state": {"method": "r²SCAN+U", "program": "dft", "energy_above_hull_meV_per_atom": 21}, "notes_on_the_results": {"notes": ["By their coarse meshes of k-points, the list's energies can be several meV off.", "This is the lowest state found from nine collinear starts. The list's distances and energies, per V, are from rougher runs with fewer k-points, on the structure relaxed from parallel spins. With the full k-points, and relaxed only where that promised a gain, the best other state lies 2.9 meV per V higher. The list leaves out further states, from +5.9 up.", "The electrons with a U may settle in several states, and this is the lowest that a search found in this cell."]}}